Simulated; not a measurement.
{"formula": "CsZnCl3", "space_group": "C2/m", "property": "orbital make-up of the electronic states", "method": {"name": "r²SCAN+rVV10, with Löwdin's projections of the states", "program": "our DFT code", "known_error": "In our tests on 61 crystals, our DFT code and VASP agreed within 0.05 eV on a centre and 1 point on a share nine times in ten, but another choice of orbitals often changes a share by 10 to 60% of itself, and typically moves a centre by 0.1 eV, or by 0.3 for an early metal's d and 0.7 for a metal's p."}, "notes": ["Our DFT code projects the states on free atoms' orbitals, made orthogonal by Löwdin's method, and our own script averages over energy, so counts and shares are approximate.", "A shell's centre is the mean energy of the middle 80% of its filled states, over all its element's atoms, and its marks are the means around their 10% and 90% points. Its count includes its share of the bonds, so a formally empty shell has one too.", "In our tests against measurement (in arXiv:1505.05245 and arXiv:2007.11150), r²SCAN put the d states of Zn and Cd 1.6 to 3.2 eV too high.", "Energies are from the valence-band top, and states are counted down to −17 eV. A shell may have gaps between its marks, so its centre is a mean and needn't be a level. Weight in a distant band can pull a mark far out, and the centre too.", "The shares of the highest filled and the lowest empty state are means over any states that are degenerate with them. Those within 0.3 eV can differ, since a flatter band nearby can outweigh that state.", "The empty d shell of Cs isn't projected on, so the other atoms' shares take in part of that weight.", "These states are calculated without spin–orbit coupling, which would split Cs 5p.", "The remaining notes are on the crystal's structure and ground state.", "The gap of a halide in r²SCAN+rVV10 is typically 25 to 35% too narrow, by our tests."], "caution": "Some of these results are doubtful; see the notes after them.", "structure": {"cell": {"a": 11.266, "b": 9.698, "c": 5.467, "beta": 90.75}, "sites": [["Cs", "4i", 0.1802, 0, 0.271], ["Zn", "4g", 0, 0.3365, 0], ["Cl", "4i", 0.3927, 0, 0.777], ["Cl", "8j", 0.1167, 0.2121, 0.7634]], "relaxed_in": "r²SCAN+rVV10", "starting_structure": "a calculated one from the Open Quantum Materials Database"}, "values": {"filled_shells": {"Cs 5p": {"electrons_per_atom": 6.0, "centre_eV": -5.9, "lower_mark_eV": -6.0, "upper_mark_eV": -5.5}, "Zn 3d": {"electrons_per_atom": 10.0, "centre_eV": -4.87, "lower_mark_eV": -5.0, "upper_mark_eV": -3.5}, "Cl 3p": {"electrons_per_atom": 5.7, "centre_eV": -1.2, "lower_mark_eV": -3.6, "upper_mark_eV": -0.3}}, "shares_within_0.3_eV_of_the_valence_band_top_percent": {"Cl 3p": 95, "Zn 3d": 4, "the rest": 1}, "shares_within_0.3_eV_of_the_conduction_band_bottom_percent": {"Cl 3p": 12, "the rest": 88}, "shares_of_the_highest_filled_state_percent": {"Cl 3p": 94, "Zn 3d": 5, "the rest": 1}, "shares_of_the_lowest_empty_state_percent": {"Cl 3p": 10, "the rest": 90}}, "ground_state": {"method": "r²SCAN+rVV10", "program": "our DFT code", "energy_above_hull_meV_per_atom": 12, "magnetic_order": "none"}, "notes_on_the_results": {"notes": ["The highest energy at which Cs 5p holds most of the states is −5.75 eV, and the next band begins 0.65 eV above that.", "The rest of the states lies in shells that aren't named, such as most elements' outer s, or in no orbital, as between the atoms. At the conduction-band bottom it is so large that the named shells are a poor description. Most metals' empty p shells aren't projected on, so their neighbours' counts and shares take in part of that weight.", "The remaining notes are on the crystal's structure and ground state.", "The crystal lies 12 meV per atom above another structure of this formula, one from our own calculations in space group Pnma."]}, "run_times": {"this_property": ["Our DFT code, r²SCAN+rVV10 single point with density of states (10 atoms, 80 k-points, 640-point k-mesh for the density of states): 20 s on 16 vCPUs (Intel Xeon)."]}}